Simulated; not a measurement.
{"title": "Selective deposition: binding and first reactions of MoO₂Cl₂ [dichlorodioxomolybdenum] on Co(0001), with a full layer of H in fcc hollows", "notation": "A star marks what is bound to the surface.", "series": [{"series": "Selective deposition: MoO₂Cl₂ [dichlorodioxomolybdenum] on each surface", "what_changes": "the surface"}, {"series": "Selective deposition: each precursor on Co(0001), with a full layer of H in fcc hollows", "what_changes": "the precursor"}], "method": {"slab": "The slab was cut from the bulk crystal, with 4 atomic layers. The lowest 2 are held at the bulk's places. For this record DFT relaxed all but the 32 held atoms of the slab's 80 (Co₆₄H₁₆), in a periodic cell of 9.85 by 9.85 Å at 120° (0.84 nm²) that is 25 Å high.", "dft": "Plane-wave PAW DFT in our DFT code, with a cutoff of 540 eV (around which the plane waves fade out), a 3×3 mesh of k-points shifted from Γ by 0.5 and 0.5 of a step, Gaussian smearing of 0.2 eV and a dipole correction. Each gas is one molecule in a box, at the same cutoff. Structures were converged on r²SCAN+rVV10's own forces, to 0.03 eV/Å unless a doubt says otherwise, by our optimiser, in which a learned potential only chooses the next point. Each energy is then a single point with a search for lower electronic states, magnetic ones included. That search keeps the slab's magnetic order.", "search_for_poses": "Poses of the whole molecule were proposed by the learned potential PET-MAD-S 1.6.0, the learned potential PET-OMat-S 1.0.0 and another learned potential, from 288 starts and by brief heating. DFT relaxed 6 of the lowest. The bound state is the lowest that stayed whole, of those and of the reactions' own starts, and a lower one may exist.", "search_for_reactions": "The sorts of reaction were chosen by rule, from the molecule's groups and the face's sites. Each was searched with the potential PET-MAD (PET-MAD-S 1.6, learned from r²SCAN without spin), with D3(BJ) added, from many docked starts at a few sites of each kind and from the lowest poses, by climbing from half-made bonds and by driving them. DFT followed the likeliest paths of the likeliest sorts, going by their tops and by how firmly their products are held. A product is its own path's, where one was joined, and a lower one may lie at another site. A saddle has a negative curvature in DFT, and was followed down on both sides. No barrier was searched for between the gas, the bound state and a path's own start. A lower path, or another reaction altogether, may exist.", "warnings": "The optimiser's points go through the program's interface for dynamics, which can warn of a trajectory's energy whenever the search jumps to an unrelated structure. A real change of electronic state at a given structure shows against its single point, and is then listed as a doubt.", "states": "All of these are r²SCAN+rVV10's, unless a key names another method. An atom's number is its place in the cell, and a bonded neighbour is any atom within about 1.3 times the sum of the covalent radii, which at a saddle can be a mere contact. Energies count from the surface before the step, with any arriving gas far away. An imaginary wavenumber is from DFT's curvature along a direction that the optimiser's model gave, so its size is a lower limit. Atoms' moments are Hirshfeld's. Where a molecule has no bound empty level, its LUMO is a state of its box. A d band's centre is taken from 10 eV below the Fermi level to 5 eV above. The dipole is the whole cell's, and is positive where its positive end is on top. Positions are those of the molecule and the atoms that hold it, with the vacuum along +z."}, "known_errors": ["This method's transition states missed our check against measurements: r²SCAN+rVV10 put 18 of 19, mostly of small molecules on silicon and metals, lower against the gas than experiments do, and was off by 0.38 eV on average (76% of their mean size, or 3.7 decades in a rate at 250 °C), and rev-vdW-DF2 by 0.30 eV (59%). A second check judged r²SCAN+rVV10's mean errors by pass marks that we fixed beforehand. Its measurements are mostly of small molecules, and its desorptions mostly of weakly bound ones, near 200 K. The 55 free-energy barriers to desorption from metals were 22% off, mostly too high, which passes, but is no better than guessing one value for all (rev-vdW-DF2 was 30% off, mostly too low, and misses). Without Au and Ag r²SCAN+rVV10's error is 32%, which would miss. The 31 on bare oxides and graphite were 18% off, which passes (rev-vdW-DF2 was 29% off, and misses). The 20 prefactors of desorption were 1.5 decades off, mostly too high, which only just passes, but is no better than guessing one value for all. The 16 free-energy barriers to a first reaction on metals were 26% off, mostly too low, which misses (rev-vdW-DF2 was 26% off, mostly too low, and misses). The 14 free-energy barriers to a layer's decomposition on metals were 51% off, mostly too high, which misses, and is no better than guessing one value for all (rev-vdW-DF2 was 50% off, and misses). The worst was four times too high, in a perfect layer that left its fragments no free site, and 3 more layers gave no value. The 10 chances that a precursor reacts at a collision were 4.2 decades off, too high in 8, which misses, and is no better than guessing one value for all (rev-vdW-DF2 was 4.0 decades off, too high in 8, and misses). About half of those references are our estimates from the dose that saturates a face, whereas the calculation is for its best site. The 12 chances that H₂ or CH₄ reacts at a collision with a metal were 1.6 decades off, too high in 12, which passes (rev-vdW-DF2 was 1.0 decades off, too high in 10, and passes). The 43 full layers' densities were 27% off, which misses. On metals the outcome was right for 42 of 43 molecules that react on heating, and 18 of 27 that leave whole, which misses. Another 5 of its slowest cases hadn't ended. No rate was checked for a precursor of Mo, Ru or Hf, on a native oxide, or for any precursor on a layer.", "In r²SCAN+rVV10, 39 bound states moved by 0.02 eV on average (1% of the binding), and by 0.2 eV at most. The tops of 34 fastest reactions moved by 0.11 eV (11% of the barrier): four were lower by 0.1 to 0.5 eV, and three were higher, the worst by 0.8 and 1.2 eV. Once a slower reaction's top fell by 0.5 eV, which made it the fastest. Both searches share their potentials and their rules for sites, so they can miss the same path.", "Four cases with cobalt's spin, three of them on its oxide, were repeated in VASP as r²SCAN+rVV10 single points. Of their 14 energies, 12 agree within 0.03 eV (by 1% of their mean size, on average). The other two are 0.4 and 1.1 eV higher in VASP (32% and 24%), which kept another spin in the first, and probably another electronic state in the second. Two repeats on the metal didn't finish.", "Outside the rates, energies are electronic ones, extrapolated to no smearing, with no zero-point, thermal or entropy terms and no spin–orbit coupling. They hold for this slab and coverage, and the slab's size wasn't varied for this case.", "The face is one ideal slab, without steps, defects or impurities other than any that its description names, and it carries one such molecule in each cell.", "These are calculated steps on ideal slabs, and no forecast of whether or where a film grows, even where the methods agree. A rule that we built on such steps called 22 of 50 published cases of selective deposition rightly (44%), where always saying “no selectivity” gets 25."], "doubts": ["A ligand's leaving with one of the face's H wasn't among the sorts that were searched, and its top might be lower."], "binding": {"value": {"quantity": "adsorption energy, which is negative where it binds. With its sign turned it's the barrier to desorption, if none lies in the way of adsorption", "eV": {"r²SCAN+rVV10": -0.46, "optB88-vdW": -0.51, "rev-vdW-DF2": -0.37, "RPBE": 0.26}}, "relaxed_poses_above_the_lowest_in_r²SCAN+rVV10_eV": "0.00, 0.00, 0.00, 0.01, 0.01, 0.01. These are the relaxations' own energies, before any search for a lower magnetic state.", "held_by": "no bond or hydrogen bond, going by distances", "shortest_distances_Å": {"its O to the face's Co": 3.32}, "states": {"the surface alone": {"bonded_neighbours_Å": {"Co63": "H67 1.70, H78 1.70, H66 1.70, 9 Co at 2.44 to 2.47", "H78": "Co58 1.70, Co63 1.70, Co59 1.70"}, "bader_charges_e": {"Co63": 0.28, "H78": -0.3}, "moments_muB": {"cell": 113.69, "Co63": 1.64, "H78": 0.0}, "work_function_eV": 4.83, "d_band_centres_from_the_fermi_level_eV": {"Co63": -2.13}, "cell's_moment_by_method_muB": {"r²SCAN+rVV10": 113.7, "rev-vdW-DF2": 98.8, "optB88-vdW": 98.1, "RPBE": 100.6}, "dipole_e_Å": 0.15}, "the free molecule": {"bonded_neighbours_Å": {"Mo81": "O83 1.68, O82 1.68, Cl85 2.25, Cl84 2.25", "O82": "Mo81 1.68"}, "bader_charges_e": {"Mo81": 2.46, "O82": -0.75}, "homo_lumo_gap_eV": {"r²SCAN+rVV10": 4.18}}, "the bound molecule": {"bonded_neighbours_Å": {"Co63": "H67 1.70, H66 1.70, H78 1.70, 9 Co at 2.44 to 2.47", "H78": "Co58 1.69, Co59 1.70, Co63 1.70", "Mo81": "O83 1.67, O82 1.68, Cl85 2.25, Cl84 2.25", "O82": "Mo81 1.68"}, "bader_charges_e": {"Co63": 0.29, "H78": -0.32, "Mo81": 2.45, "O82": -0.78, "sum over the atoms from the gas": -0.06}, "moments_muB": {"cell": 113.66, "Co63": 1.66, "H78": 0.0, "Mo81": 0.0, "O82": 0.0}, "work_function_eV": 5.1, "dipole_e_Å": 0.02}}, "vibrations": {"method": "r²SCAN+rVV10, harmonic, with imaginary wavenumbers written as negative", "moving_atoms": "Cl2MoO2", "zero_point_energy_less_the_reactants_eV": 0.01, "wavenumbers_per_cm": [1027, 991, 450, 421, 340, 239, 206, 170, 113, 48, 46, 40, 13, 10, 9]}, "positions_Å": "Co58 0.00 11.38 12.03; Co59 -1.23 13.51 12.03; Co63 1.23 13.51 12.04; H78 0.00 12.79 12.97; Mo81 0.28 12.91 16.25; O82 1.51 13.61 15.34; O83 0.68 13.14 17.87; Cl84 0.17 10.70 15.83; Cl85 -1.67 13.96 15.83"}, "reactions": [{"sort": "scission of its Mo–Cl bond", "equation": "MoO₂Cl₂ → MoO₂Cl* + Cl*", "reacting_bonds": {"where_the_path's_search_began": "with the molecule's Mo brought to a CoH₃ bonded to nine Co, and its Cl to a CoH₃ bonded to nine Co", "bonds_to_break": ["Mo81–Cl85"], "pairs_that_the_search_drew_together": ["Mo81–Co50", "Cl85–Co54"]}, "outcome": "One saddle was found on the path.", "doubts": ["Some of these results are doubtful; see the notes after them."], "values": [{"quantity": "barrier, from the bound molecule to the highest saddle", "eV": {"r²SCAN+rVV10": 1.26, "optB88-vdW": 1.51, "rev-vdW-DF2": 1.47, "RPBE": 2.09}, "agreement": "The slab's 3 methods with dispersion span 0.25 eV, or 20% of r²SCAN+rVV10's value."}, {"quantity": "energy of the highest saddle, from the reactants apart", "eV": {"r²SCAN+rVV10": 0.8, "optB88-vdW": 1.0, "rev-vdW-DF2": 1.1, "RPBE": 2.35}}, {"quantity": "reaction energy with all the products on the surface, from the reactants apart", "eV": {"r²SCAN+rVV10": 0.76, "optB88-vdW": 0.85, "rev-vdW-DF2": 0.96, "RPBE": 2.14}}], "notes": ["Where two minima follow each other on the path, the saddle between them wasn't located. They can differ in conformation or in bonding."], "states": [{"state": "the path's start", "is": "a minimum", "energy_eV": -0.42, "lengths_Å": {"Mo81–Cl85": 2.25, "Mo81–Co50": 4.12, "Cl85–Co54": 3.81}, "bonded_neighbours_Å": {"Co50": "H70 1.69, H69 1.69, H65 1.69, 9 Co at 2.43 to 2.47", "Co54": "H74 1.70, H69 1.70, H73 1.70, 9 Co at 2.43 to 2.47", "Mo81": "O82 1.68, O83 1.68, Cl84 2.25, Cl85 2.25", "Cl85": "Mo81 2.25"}, "bader_charges_e": {"Co50": 0.27, "Co54": 0.28, "Mo81": 2.44, "Cl85": -0.49, "sum over the atoms from the gas": -0.09}, "moments_muB": {"cell": 113.65, "Co50": 1.61, "Co54": 1.65, "Mo81": -0.01, "Cl85": 0.0}, "work_function_eV": 4.71, "dipole_e_Å": 0.21}, {"state": "the saddle", "is": "a saddle", "energy_eV": 0.8, "lengths_Å": {"Mo81–Cl85": 3.66, "Mo81–Co50": 2.51, "Cl85–Co54": 2.6}, "imaginary_wavenumber_per_cm": 35, "bonded_neighbours_Å": {"Co50": "H65 1.58, H69 1.58, H70 1.59, 9 Co at 2.49 to 2.62, Mo81 2.51", "Co54": "H74 1.68, H73 1.70, H69 1.72, 9 Co at 2.42 to 2.54, Cl85 2.60", "Mo81": "O83 1.68, O82 1.69, Cl84 2.26, Co50 2.51", "Cl85": "Co54 2.60"}, "bader_charges_e": {"Co50": 0.06, "Co54": 0.38, "Mo81": 2.26, "Cl85": -0.49, "sum over the atoms from the gas": -0.26}, "moments_muB": {"cell": 112.05, "Co50": 0.76, "Co54": 1.68, "Mo81": -0.05, "Cl85": 0.08}, "work_function_eV": 6.04, "dipole_e_Å": -0.41}, {"state": "intermediate 1", "is": "a minimum", "energy_eV": 0.75, "lengths_Å": {"Mo81–Cl85": 4.67, "Mo81–Co50": 2.51, "Cl85–Co54": 3.77}, "other_bonds_since_the_reactants": "Co58–Cl85 formed"}, {"state": "the path's end", "is": "a minimum", "energy_eV": 0.76, "lengths_Å": {"Mo81–Cl85": 4.81, "Mo81–Co50": 2.5, "Cl85–Co54": 3.55}, "bonded_neighbours_Å": {"Co50": "H69 1.60, H65 1.60, H70 1.60, 9 Co at 2.46 to 2.64, Mo81 2.50", "Co54": "H73 1.68, H74 1.70, H69 1.76, 9 Co at 2.37 to 2.53", "Mo81": "O82 1.68, O83 1.69, Cl84 2.26, Co50 2.50", "Cl85": "Co58 2.36"}, "bader_charges_e": {"Co50": 0.07, "Co54": 0.28, "Mo81": 2.25, "Cl85": -0.49, "sum over the atoms from the gas": -0.26}, "moments_muB": {"cell": 112.26, "Co50": 0.97, "Co54": 1.67, "Mo81": -0.05, "Cl85": 0.0}, "work_function_eV": 6.15, "dipole_e_Å": -0.46, "other_bonds_since_the_reactants": "Co58–Cl85 formed"}], "positions_Å": {"the saddle": "Co50 -0.01 2.84 12.26; Co54 2.50 2.84 12.11; Mo81 -0.19 2.88 14.76; O82 -1.83 2.82 15.15; O83 0.51 1.48 15.38; Cl84 0.63 4.75 15.73; Cl85 3.46 3.03 14.51", "the path's end": "Co50 0.00 2.84 12.27; Co54 2.44 2.83 11.94; Co58 4.92 2.84 12.30; Mo81 -0.08 2.88 14.77; O82 -1.63 3.31 15.27; O83 0.22 1.32 15.34; Cl84 1.40 4.34 15.64; Cl85 4.72 2.83 14.65"}, "notes_on_the_results": {"doubts": ["Its top has no imaginary vibration among the atoms that were moved, so it's very flat, or needs more of the face to move."]}}, {"sort": "scission of its Mo–O bond", "equation": "MoO₂Cl₂ → MoOCl₂* + O*", "outcome": "DFT joined no sound path from the reactants to the product. Nor did it find a saddle near the proposed top.", "doubts": ["Some of these results are doubtful; see the notes after them."], "values": [{"quantity": "barrier, from the bound molecule to the constrained top", "eV": {"r²SCAN+rVV10": 2.17, "optB88-vdW": 2.69, "rev-vdW-DF2": 2.6, "RPBE": 3.27}, "agreement": "The slab's 3 methods with dispersion span 0.52 eV, or 24% of r²SCAN+rVV10's value."}, {"quantity": "energy of the constrained top, from the reactants apart", "eV": {"r²SCAN+rVV10": 1.71, "optB88-vdW": 2.18, "rev-vdW-DF2": 2.23, "RPBE": 3.53}}, {"quantity": "reaction energy with all the products on the surface, from the reactants apart", "eV": {"r²SCAN+rVV10": 1.74, "optB88-vdW": 2.12, "rev-vdW-DF2": 2.17, "RPBE": 3.47}}], "states": [{"state": "the constrained top", "lengths_Å": {"Mo81–O82": 2.91, "Mo81–Co50": 3.0, "O82–Co50": 1.87}, "bonded_neighbours_Å": {"Co50": "O82 1.87, 9 Co at 2.41 to 2.54, Mo81 3.00", "Mo81": "O83 1.66, H70 1.82, H69 2.07, Cl84 2.30, Cl85 2.30, Co54 2.94, Co50 3.00, Co55 3.02", "O82": "Co62 1.86, Co50 1.87, Co51 1.88"}, "bader_charges_e": {"Co50": 0.38, "Mo81": 2.0, "O82": -1.0}, "moments_muB": {"cell": 113.02, "Co50": 1.9, "Mo81": -0.6, "O82": 0.28}, "work_function_eV": 6.03, "dipole_e_Å": -0.4}, {"state": "the surface after the step", "is": "a minimum", "energy_eV": 1.74, "lengths_Å": {"Mo81–O82": 3.16, "Mo81–Co62": 3.12, "O82–Co62": 1.87}, "bonded_neighbours_Å": {"Co62": "H65 1.65, O82 1.87, 9 Co at 2.43 to 2.52, Mo81 3.12", "Mo81": "O83 1.66, H77 1.81, H66 2.04, Cl84 2.30, Cl85 2.31, Co63 2.90, Co58 3.00, Co62 3.12", "O82": "Co61 1.84, Co57 1.87, Co62 1.87"}, "bader_charges_e": {"Co62": 0.39, "Mo81": 2.0, "O82": -0.98, "sum over the atoms from the gas": -0.72}, "moments_muB": {"cell": 112.73, "Co62": 1.78, "Mo81": -0.62, "O82": 0.27}, "work_function_eV": 6.06, "cell's_moment_by_method_muB": {"r²SCAN+rVV10": 112.7, "rev-vdW-DF2": 98.1, "optB88-vdW": 97.5, "RPBE": 99.9}, "dipole_e_Å": -0.42, "other_bonds_since_the_reactants": "Co51–H65, Co56–H80, Co57–O82, Co58–Mo81, Co61–O82, Co63–Mo81, H66–Mo81 and H77–Mo81 formed, and Co57–H77, Co61–H65, Co61–H80, Co62–H66 and Co62–H77 parted"}], "notes_on_the_results": {"doubts": ["Its top is no saddle, but a structure on the way that stands in for one, so it's rough.", "The program warned of the electronic state or energy of the surface after the step (unconfirmed state)."]}}], "rates": {"about": "Rates are by transition-state theory, from each named method's energies on r²SCAN+rVV10's structures, with a value for each temperature. The spread is the range of the methods' logarithms. rev-vdW-DF2 and optB88-vdW are close kin, so their agreement shows little. Gases are ideal, with their translation, rigid rotation, symmetry number and spin. Calculated vibrations are r²SCAN+rVV10's harmonic ones, of the whole molecule and of the surface's light atoms that it engages. A small imaginary one counts as real, and any under 50 cm⁻¹ is raised to that. Estimated vibrations come from a rule of ours, which turns a gas's rigid motions into soft vibrations and is fitted to calculated ones, so their prefactors are only typical ones. On 919 calculated states, most of them outside that fit, it misses the free energy's thermal part by 12% on average (about 13-fold in a rate at 280 °C), and by far more with bulky ligands, so it's shifted to match a like calculated state where there is one. Every site is taken to cover 0.2 nm², to match the calculated one, to ignore its neighbours and to trap each molecule that strikes it while it's empty. Desorption follows from that by detailed balance. “At once” marks a constant over kT/h, about 10¹³ s⁻¹, where this theory fails and no spread is given. A reaction's rate is how fast an unreacted site is converted for good, if that were its only reaction. A product can fall back until its by-product leaves, or until a further step uses it up, which is assumed to take a second. Only the time that a site spends unreacted is counted, so a rate can exceed that step's. The rate includes the wait for a molecule, so it can't exceed the collisions, and methods that all reach that limit may still differ on the barrier. Tunnelling, other conformers and a weakly bound molecule's free gliding are left out, so the spread isn't the whole error. These are single steps on an ideal face, and not rates of growth.", "celsius": [150, 250, 350, 450], "gas_pressure_Pa": 10, "log10_collisions_with_a_site_per_second": [4.3, 4.2, 4.2, 4.1], "the_whole_molecule": {"vibrations": "calculated", "entropy_of_adsorption_J_per_mol_K_at_250_C_and_1_bar": -156, "desorption": {"log10_prefactor_per_second_at_250_C": 16.2, "arrhenius_activation_energy_eV_at_250_C": {"r²SCAN+rVV10": 0.35, "optB88-vdW": 0.39}, "log10_rate_constant_per_second": {"r²SCAN+rVV10": [12.0, 12.8, "at once", "at once"], "rev-vdW-DF2": ["at once", "at once", "at once", "at once"], "optB88-vdW": [11.4, 12.4, 12.9, "at once"]}}, "log10_share_of_sites_taken_if_it_did_not_react": {"r²SCAN+rVV10": [-7.8, -8.6, -9.2, -9.6], "rev-vdW-DF2": [-8.7, -9.4, -9.8, -10.1], "optB88-vdW": [-7.2, -8.1, -8.8, -9.2], "spread": [1.5, 1.3, 1.0, 0.9]}}, "reactions": [{"equation": "MoO₂Cl₂ → MoO₂Cl* + Cl*", "note": "By r²SCAN+rVV10 at 150 °C its product mostly falls back, so its rate rests on the assumed further step, and would be higher if that is quicker, as when its parts move apart on the metal or one of them desorbs.", "vibrations": "calculated and estimated", "over_its_transition_state_from_the_bound_molecule": {"log10_prefactor_per_second_at_250_C": 13.0, "arrhenius_activation_energy_eV_at_250_C": {"r²SCAN+rVV10": 1.3, "rev-vdW-DF2": 1.51, "optB88-vdW": 1.55}, "log10_rate_constant_per_second": {"r²SCAN+rVV10": [-2.5, 0.4, 2.4, 3.9], "rev-vdW-DF2": [-5.0, -1.6, 0.8, 2.5], "optB88-vdW": [-5.5, -2.0, 0.4, 2.2], "spread": [3.0, 2.4, 2.0, 1.7]}}, "log10_reverse_rate_constant_per_second": {"r²SCAN+rVV10": [12.0, 12.2, 12.4, 12.5], "rev-vdW-DF2": [11.0, 11.4, 11.7, 11.9], "optB88-vdW": [10.7, 11.2, 11.5, 11.7], "spread": [1.3, 1.0, 0.9, 0.8]}, "log10_rate_of_first_reaching_its_product_per_site_per_second": {"r²SCAN+rVV10": [-10.3, -8.2, -6.7, -5.6], "rev-vdW-DF2": [-13.7, -11.0, -9.1, -7.7], "optB88-vdW": [-12.7, -10.1, -8.3, -7.0], "spread": [3.4, 2.8, 2.4, 2.1]}, "log10_rate_per_site_per_second_if_it_were_the_only_reaction": {"r²SCAN+rVV10": [-22.3, -20.4, -19.1, -18.1], "rev-vdW-DF2": [-24.7, -22.4, -20.7, -19.5], "optB88-vdW": [-23.4, -21.3, -19.8, -18.8], "spread": [2.4, 2.0, 1.6, 1.4]}}, {"equation": "MoO₂Cl₂ → MoOCl₂* + O*", "note": "A constrained structure stands in for its transition state, so its rate is rough. By r²SCAN+rVV10 at 150 °C its product mostly falls back, so its rate rests on the assumed further step, and would be higher if that is quicker, as when its parts move apart on the metal or one of them desorbs.", "vibrations": "calculated and estimated", "over_its_transition_state_from_the_bound_molecule": {"log10_prefactor_per_second_at_250_C": 13.0, "log10_rate_constant_per_second": {"r²SCAN+rVV10": [-13.4, -8.3, -4.9, -2.4], "rev-vdW-DF2": [-18.5, -12.5, -8.4, -5.4], "optB88-vdW": [-19.5, -13.3, -9.1, -6.0], "spread": [6.1, 5.0, 4.2, 3.6]}}, "log10_rate_per_site_per_second_if_it_were_the_only_reaction": {"r²SCAN+rVV10": [-34.0, -29.9, -27.0, -25.0], "rev-vdW-DF2": [-39.2, -34.1, -30.6, -28.0], "optB88-vdW": [-38.5, -33.6, -30.1, -27.6], "spread": [5.2, 4.2, 3.6, 3.0]}}]}, "run_times": ["placing of the adsorbate's starts, by geometry alone: 3 s on 4 vCPUs (AMD EPYC).", "relaxations with a learned potential, and not DFT, 2 runs (85 atoms): 2 to 19 s each on one shared H100.", "anneals by molecular dynamics, and relaxations with a learned potential, and not DFT, 3 runs (85 atoms): 16 to 43 s each on one shared H100.", "search for poses with the learned potential PET-MAD-S 1.6.0 and D3 (85 atoms): 2,272 s on 16 vCPUs (AMD EPYC).", "search for poses with the learned potential PET-OMat-S 1.0.0 and D3 (85 atoms): 946 s on 16 vCPUs (Intel Xeon).", "r²SCAN+rVV10 relaxation in our DFT code, with the learned potential PET-OMat choosing the steps, 4 runs (80 atoms): 644 to 1,473 s each on 16 vCPUs (AMD EPYC).", "r²SCAN+rVV10 single point in our DFT code, with a search for lower electronic states, 11 runs (80 to 85 atoms): 454 to 1,575 s each on 16 vCPUs (AMD EPYC, Intel Xeon).", "r²SCAN+rVV10 relaxation of a molecule in our DFT code, with the learned potential PET-MAD choosing the steps (5 atoms): 22 s on 8 vCPUs (AMD EPYC).", "r²SCAN+rVV10 single point of a molecule in our DFT code, with a search for lower electronic states (5 atoms): 33 s on 8 vCPUs (AMD EPYC).", "r²SCAN+rVV10 relaxation in our DFT code, with the learned potential PET-MAD choosing the steps, 7 runs (85 atoms): 615 to 2,529 s each on 16 vCPUs (AMD EPYC, Intel Xeon).", "search for the step's paths with the learned potential PET-MAD and D3(BJ), 2 runs (85 atoms): 3,151 to 15,259 s each on 16 vCPUs (AMD EPYC, Intel Xeon).", "r²SCAN+rVV10 search for saddles and their ends in our DFT code, with the learned potential PET-MAD choosing the steps, 2 runs (85 atoms): 24,544 to 34,109 s each on 32 vCPUs (Intel Xeon).", "rev-vdW-DF2 single point of a molecule in our DFT code, with a search for lower electronic states (5 atoms): 16 s on 8 vCPUs (AMD EPYC).", "optB88-vdW single point of a molecule in our DFT code, with a search for lower electronic states (5 atoms): 15 s on 8 vCPUs (AMD EPYC).", "RPBE single point of a molecule in our DFT code, with a search for lower electronic states (5 atoms): 9 s on 8 vCPUs (AMD EPYC).", "rev-vdW-DF2 single point in our DFT code, with a search for lower electronic states, 4 runs (80 to 85 atoms): 196 to 569 s each on 16 vCPUs (AMD EPYC, Intel Xeon).", "optB88-vdW single point in our DFT code, with a search for lower electronic states, 4 runs (80 to 85 atoms): 211 to 690 s each on 16 vCPUs (AMD EPYC, Intel Xeon).", "RPBE single point in our DFT code, with a search for lower electronic states, 4 runs (80 to 85 atoms): 192 to 545 s each on 16 vCPUs (AMD EPYC, Intel Xeon).", "rev-vdW-DF2 single points on 3 structures in our DFT code, with a search for lower electronic states (85 atoms): 1,029 s on 16 vCPUs (Intel Xeon).", "optB88-vdW single points on 3 structures in our DFT code, with a search for lower electronic states (85 atoms): 837 s on 16 vCPUs (Intel Xeon).", "RPBE single points on 3 structures in our DFT code, with a search for lower electronic states (85 atoms): 941 s on 16 vCPUs (Intel Xeon).", "search for the lowest product with the learned potential PET-MAD and D3(BJ) (85 atoms): 565 s on 16 vCPUs (Intel Xeon).", "r²SCAN+rVV10 search near a path's top in our DFT code, with the learned potential PET-MAD choosing the steps (85 atoms): 2,216 s on 16 vCPUs (AMD EPYC).", "r²SCAN+rVV10 force constants by finite differences in our DFT code, 4 runs (80 to 85 atoms): 5,487 to 11,767 s each on 16 vCPUs (Intel Xeon).", "r²SCAN+rVV10 force constants by finite differences in our DFT code (5 atoms): 143 s on 8 vCPUs (AMD EPYC)."]}